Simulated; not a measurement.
{"formula": "Cu(NO3)2", "space_group": "Pmn2_1", "property": "piezoelectric response", "method": {"name": "r²SCAN, from the Berry phases and stresses of strained cells, the Born charges and the vibrations at Γ, at 0 K, with those charges from Berry phases, and with the electronic permittivity in HSE06, in its magnetic order", "program": "dft", "known_error": "In our tests of r²SCAN on three crystals like wurtzite, d₃₃ was 2 to 20% from the measured one, and a soft crystal's coefficients, or those whose electrons' and atoms' parts largely cancel, can be much further off; none of those tests was on a magnet."}, "notes": ["Perturbation theory here doesn't take r²SCAN with spin, so the electronic permittivity, on which k² and g rest in part, is HSE06's. In our tests HSE06's electronic permittivity was 5% below the measured one in MnO, and 7 to 25% below PBEsol+U's in four oxides.", "The coefficients are the independent ones of one domain, in Voigt's notation, with x along a and y in the plane of a and b. e is for a held strain, and d for a free crystal. Both change sign in the inverted crystal.", "The remaining notes are on the crystal's structure and ground state.", "r²SCAN can choose the wrong magnetic order, or give one to a crystal that really has none."], "caution": "The crystal's structure or ground state is in some doubt; see the notes after the results.", "values": {"largest_longitudinal_e_C_per_m2": 0.17, "largest_longitudinal_d_pC_per_N": 4.9, "largest_shear_d_pC_per_N": 8.4, "size_of_hydrostatic_d_pC_per_N": 5.3, "largest_longitudinal_g_mV_m_per_N": 132, "largest_thickness_coupling_k2_percent": 2.1, "largest_shear_thickness_coupling_k2_percent": 1.5, "largest_clamped_film_e31f_C_per_m2": 0.17, "largest_harvesting_figure_GPa": 0.77, "e_C_per_m2": {"e15": 0.02, "e24": -0.1, "e31": 0.01, "e32": -0.2, "e33": -0.08}, "d_pC_per_N": {"d15": 1.8, "d24": -5.8, "d31": 1.4, "d32": -7.1, "d33": 0.4}, "elastic_constants_GPa": {"C11": 67.4, "C12": 10.6, "C13": -6.1, "C22": 30.5, "C23": 11.4, "C33": 27.9, "C44": 16.9, "C55": 8.9, "C66": 4.8}}, "structure": {"cell": {"a": 11.124, "b": 5.077, "c": 8.361}, "sites": [["Cu", "4b", 0.249, 0.2259, 0], ["N", "2a", 0, 0.2296, 0.0412], ["N", "2a", 0, 0.7812, 0.4735], ["N", "4b", 0.2105, 0.23, 0.67], ["O", "2a", 0, 0.0483, 0.9463], ["O", "2a", 0, 0.6658, 0.6002], ["O", "4b", 0.0962, 0.332, 0.0951], ["O", "4b", 0.096, 0.8489, 0.401], ["O", "4b", 0.2015, 0.3799, 0.7896], ["O", "4b", 0.2118, 0.3202, 0.5339], ["O", "4b", 0.2182, 0.9838, 0.6949]], "relaxed_in": "r²SCAN", "starting_structure": "a calculated one from the Materials Project"}, "ground_state": {"method": "r²SCAN", "program": "dft", "energy_above_hull_meV_per_atom": 0, "magnetic_order": "antiferromagnetic"}, "notes_on_the_results": {"notes": ["The longitudinal e is largest in size along (x, y, z) = (0.00, 0.76, 0.65), at −0.17 C/m². Of that, −0.13 comes from the electrons with the atoms held, and −0.04 from the atoms' shifts.", "A plate's most nearly longitudinal thickness vibration has a coupling k² of up to 2.1%, with the plate's normal along (x, y, z) = (0.00, 0.75, 0.67). Along it, the static permittivity with the cell held is 4.1, and the stiffness against stretching is 37 GPa. A shear thickness vibration's k² is up to 1.5%, with the normal along b. Its motion is along (x, y, z) = (0.00, 0.00, 1.00), with an e of 0.10 C/m² in size and a stiffness at zero field of 16.9 GPa. The static permittivity along that normal is 4.1.", "In a film that its substrate holds in the plane, the transverse coefficient e₃₁,f, which is the charge on its faces for a stretch in the plane, is up to 0.17 C/m² in size, with the film's normal along c. With that normal, e₃₁,f is −0.17 C/m² for a stretch along (x, y, z) = (0.00, 1.00, 0.00), against 0.00 for one across that. Of the −0.17, −0.22 comes from the electrons with the atoms held, and +0.05 from the atoms' shifts, to which the vibration at 286 cm⁻¹ (49% Cu and 44% O, by kinetic energy) gives +0.20. The harvesting figure e₃₁,f²/ε is up to 0.77 GPa, with the normal along c, where the film's relative permittivity is 4.0.", "In size, the largest longitudinal d is 4.9 pC/N, along (x, y, z) = (0.00, 0.82, 0.57). The largest voltage coefficient g of a plate with electrodes on its faces, which is d over the free crystal's permittivity, both along its normal, is 132 mV m/N, along (x, y, z) = (0.00, 0.82, 0.57). The largest shear coefficient of any cut is 8.4 pC/N in size, with the field along c, and the shear in the plane normal to the field. The hydrostatic coefficient, which is the polarisation that an equal pressure on all sides gives, is 5.3 pC/N in size. The least principal strain coefficient for a field along the polar axis is too unsure to count as a result, since a small error in the forces would change it by more than a quarter. The smaller entries of d are as uncertain, though the largest is firm.", "Those oversensitive figures came out as follows: the least principal strain coefficient −1.4 pC/N.", "For comparison, the crystal was relaxed again and calculated wholly in PBEsol, with a U of 7 eV on Cu. Its volume there is 2.5% larger. Its gap on the k-mesh is then 1.65 eV. That gives a largest longitudinal e of 0.19 C/m² and d of 6.2 pC/N. That relaxation, and any run in PBEsol with phonons or Berry phases, count in this record's times, but not in its values.", "The remaining notes are on the crystal's structure and ground state.", "Without a U, the gap in r²SCAN of a compound with moments on an open d shell can be several times too narrow."]}, "run_times": {"this_property": ["r²SCAN finite-difference Γ-point phonons with their ground state (36 atoms, 48 k-points, spin-polarised): 40 min on 16 vCPUs (AMD EPYC).", "r²SCAN single point with Berry-phase polarisation, 66 runs (36 atoms, spin-polarised): from 46 s (84 k-points) to 2.2 min (160 k-points) on 16 vCPUs (AMD EPYC), summing to 2.0 h.", "HSE06 single point (36 atoms, 24 k-points, spin-polarised): 3.1 min on 16 vCPUs (AMD EPYC).", "HSE06 DFPT permittivity and Born charges with their ground state (36 atoms, 24 k-points, further k-points of its own for the field's response, spin-polarised): 15 min on 32 vCPUs (AMD EPYC).", "PBEsol+U single point, 2 runs (36 atoms, 24 k-points, spin-polarised): 40 to 47 s each on 4 vCPUs (AMD EPYC).", "PBEsol+U single point (36 atoms, 96 k-points, spin-polarised): 52 s on 16 vCPUs (AMD EPYC).", "PBEsol+U search for the lowest filling of the orbitals (36 atoms, 8 k-points, spin-polarised, light settings): 38 s on 4 vCPUs (AMD EPYC).", "PBEsol+U relaxation (36 atoms, 24 k-points, spin-polarised, 8 steps): 41 s on 16 vCPUs (AMD EPYC).", "PBEsol+U single point with band energies, 3 runs (36 atoms, 96 k-points, spin-polarised): from 60 s (bands at 17 k-points) to 88 s (bands at 74 k-points) on 16 vCPUs (AMD EPYC), summing to 3.5 min.", "PBEsol+U DFPT Γ-point phonons, permittivity and Born charges with their ground state (36 atoms, 36 k-points, further k-points of its own for the field's response, spin-polarised): 8.2 min on 16 vCPUs (AMD EPYC).", "PBEsol+U single point with Berry-phase polarisation, 7 runs (36 atoms, 84 k-points, spin-polarised): 36 to 61 s each on 16 vCPUs (AMD EPYC), summing to 5.8 min.", "Together these used 56 vCPU-hours."]}}